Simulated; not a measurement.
{"formula": "Ba2CaPd3O6", "space_group": "Fmmm", "property": "point defect", "of": {"defect": "interstitial O"}, "method": {"name": "r²SCAN supercell at one k-point, searched from several starting structures in PBEsol, corrected for its size, and set against HSE06's band edges", "program": "VASP 6.6.1, with our DFT code for the band edges and the permittivity, and pydefect 0.10.1 for the correction"}, "notes": ["Charges from +2 to −2 were calculated, in a supercell of 96 atoms whose images lie 11.5 Å apart. There, at one mean-value k-point, away from Γ, VASP relaxed 17 defect structures with PBEsol, and then, with r²SCAN, the best at each charge that the defect held. A relaxation stops, often at its first step in the second functional, once it is predicted to gain under 4 meV more in the first or 8 meV in the second, and that gain is counted. One that runs out of steps may have up to 50 meV left. The size correction (after Kumagai and Oba) uses a static permittivity of 12 to 67 by axis.", "Each charge's spin was chosen at a k-point that splits degenerate levels, and in PBEsol unless another came close there, so a higher one may be the true one. Only its likeliest places were calculated, so a lower one may have been missed. Only the nearest neighbours are listed, so longer bonds may be left out. In such a compound of Pd, HSE06's gap may be too wide as well as too narrow, and the levels' depths err with it. The edges' error also passes into the formation energies of charged states, and of those with a shallow or localised carrier.", "The remaining notes are on the crystal's structure and ground state.", "In our tests on compounds of Rh, Ir, Pd, Pt or Au with oxygen or a halogen, the gap in r²SCAN was typically 30 to 50% narrower than HSE06's, which may itself be too wide."], "caution": "Some of these results are doubtful; see the notes after them.", "structure": {"cell": {"a": 8.768, "b": 11.472, "c": 15.015}, "sites": [["Ba", "8f", 0.25, 0.25, 0.25], ["Ba", "8h", 0, 0.2319, 0], ["Ca", "8i", 0, 0, 0.3291], ["Pd", "8g", 0.3257, 0, 0], ["Pd", "16n", 0.1584, 0, 0.1516], ["O", "16m", 0, 0.1175, 0.1947], ["O", "32p", 0.1875, 0.1171, 0.3986]], "relaxed_in": "r²SCAN", "starting_structure": "a measured one from the Crystallography Open Database"}, "values": {"host_band_gap_eV": 3.06, "stable_charges": null, "transition_levels": [{"charges": "0/-1", "above_valence_band_eV": null, "below_conduction_band_eV": null}, {"charges": "-1/-2", "above_valence_band_eV": 1.8, "below_conduction_band_eV": 1.26}], "formation_energy_with_fermi_level_at_valence_band_top_eV": {"0": null, "-1": 2.81, "-2": 4.61}, "formation_energy_with_fermi_level_in_mid_gap_eV": 1.28, "growth_for_these_energies": {"favours_the_defect": "most", "chemical_potentials_from_elements_at_0_K_eV": {"O": -1.18}, "in_equilibrium_with": ["solid CaPd₃O₄ from the Materials Project", "solid Ba₃CaPdO₆ (structure by analogy)", "solid Ba₄Pd₃O₉ (structure by analogy)"]}, "opposite_growth": {"chemical_potentials_from_elements_at_0_K_eV": {"O": -1.51}, "in_equilibrium_with": ["elemental Pd", "solid Ba₃CaPdO₆ (structure by analogy)", "solid CaO from the Materials Project"], "adds_to_formation_energy_eV": 0.33}, "unpaired_electrons": {"0": 2, "-1": 1, "-2": 0}}, "ground_state": {"method": "r²SCAN", "program": "our DFT code", "energy_above_hull_meV_per_atom": 0, "magnetic_order": "none"}, "notes_on_the_results": {"notes": ["Aligned by the mean electrostatic potential, HSE06's valence-band top lies 0.81 eV below r²SCAN's, and its conduction-band bottom 0.57 eV above r²SCAN's, whose gap is 1.68 eV with the supercell's settings. Unless it is said below, a deep level stays put while those edges move, so its depth changes by that edge's shift.", "It isn't clear whether one of its orbitals shifts with a band edge from r²SCAN to HSE06, which leaves its donor level (between 2.28 and 3.06 eV below the conduction-band bottom) unsettled.", "At a charge of −2, it has 2 Ba at 2.44 Å and 6 Pd at 2.68 to 2.90 Å. At a charge of −1, with one unpaired electron and 75% of the atoms' spin on one O and one Pd, it has 3 Pd at 2.34 to 2.54 Å and 2 Ba at 2.56 Å. At a charge of 0, with two unpaired electrons and 55% of the atoms' spin on one O and one Pd, it has 3 Pd at 2.26 to 2.40 Å and 2 Ba at 2.67 Å.", "From its element at 0 K, whatever else that would form, it costs 1.18 eV less.", "The following capture's numbers are only for information, and aren't settled, since the energy of one of its two charges isn't. At a charge of 0 the defect can capture an electron from the conduction-band bottom, which frees 1.61 eV. The atoms then move, by 2.7 amu^½ Å in mass-weighted distance, and give 0.48 eV to phonons, so the emission peaks at 1.13 eV. Of that relaxation, 0.21 eV is the correction for the cell's size, mostly for the ions' polarisation beyond it. The motion and its forces are only those within the cell. By the forces that set off that motion, the phonons' mean energy is 33 meV. That makes the band 0.30 eV wide at half its height in the cold, and 0.40 eV at 300 K. The classical barrier to capture and the Huang–Rhys factor are too sensitive to the small forces that were left on the initial structure to be given. Any error in HSE06's gap passes into these energies. Stiff modes rule the phonons' mean energy, so a Huang–Rhys factor made from it would be a lower bound. The electron is taken from its band's edge, though by this method it first traps itself in this crystal, by 0.82 eV, which would lower the zero-phonon line by as much. In our tests in GaN, this method's emission peaks were 0.15 to 0.9 eV too low.", "This method gives each carrier all of its band edge's move from r²SCAN to HSE06, or none of it, though a carrier may really take a part. Carriers that several atoms near the defect share are given none, which may leave the calculated state too low at a charge of +1 and 0. Carriers in a wide orbital are given all of it, which raises the calculated state by 3.2 eV at a charge of +2 and 0.8 eV at +1, and may be too much. So the energy at a charge of +2, +1 or 0 turns on that, and isn't settled. That leaves the list of stable charges and the level (0/−1) unsettled.", "These numbers aren't settled, and are only for information. The charges that came out stable are 0, −1 and −2. With the Fermi level at the valence-band top, the formation energy came out at 3.23 eV at a charge of +2, 1.39 eV at +1 and 1.36 eV at 0. Counted from the valence-band top, the runs put the level (0/−1) at 1.45 eV.", "O₂ is taken as no richer than at 1000 K and 1 bar, and all else is at 0 K. With the Fermi level less than 0.76 eV below the conduction-band bottom its energy is below zero, so it would form until it had pushed the Fermi level back."], "on_the_method": {"known_error": "This sort of defect wasn't checked systematically, but donors' levels deeper than 0.1 eV were 0.4 eV from measured ones on average, and anion vacancies' 0.6 eV; formation energies were 0.5 eV off for Schottky and Frenkel pairs, nearly all in halides, and a like calculation of neutral oxygen vacancies was 0.8 eV off."}}, "run_times": {"this_property": ["Our DFT code, r²SCAN single point (24 atoms, 32 k-points): 20 s on 4 vCPUs (Intel Xeon).", "Our DFT code, HSE06 single point with band energies (24 atoms, 32 k-points, bands at 5 k-points): 2.7 min on 16 vCPUs (AMD EPYC).", "Our DFT code, r²SCAN single point with band energies (24 atoms, 63 k-points, bands at 4 k-points): 27 s on 4 vCPUs (Intel Xeon).", "Our DFT code, r²SCAN DFPT Γ-point phonons, permittivity and Born charges with their ground state (24 atoms, 45 k-points, further k-points of its own for the field's response): 1.9 min on 16 vCPUs (AMD EPYC).", "Our DFT code, r²SCAN DFPT Γ-point phonons with their ground state (24 atoms, 189 k-points): 3.7 min on 16 vCPUs (AMD EPYC).", "pydefect, finite-size charge corrections, 26 runs: 1 to 5 s each on 4 vCPUs, summing to 67 s.", "Its runs, timed or not, include those on the perfect crystal, and any on an element, but not those behind its hull of competing phases."]}}